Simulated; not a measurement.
{"series": "Permittivity and gap: Ruddlesden–Popper A₃Sn₂O₇, stress-free", "what_changes": "A", "about": "These values are gathered from the members' own records, and the series may have further members that aren't given here. A pair of members is compared in the methods that have both. The methods disagree on it if two put it in opposite orders, each by more than any stated margin, and it's otherwise too close to tell if one is within that margin. Signs are counted likewise. A percentage is null where the mean size is within the margin. Agreement between methods doesn't show that they're right.", "quantities": [{"quantity": "1000 over the mean static permittivity", "methods_and_checks": ["DFT in VASP at 0 K, in small ordered cells, from structures that the learned potential PET-MAD proposed. Each functional has its own relaxations. A ferroelectric cell's permittivity is that of one frozen domain. So a dopant or strain that makes it more polar can lower it here, and yet raise it at room temperature, by bringing the Curie point nearer. No such permittivity has a check against measurements. Of the checks against measurements that bear on such cells, r²SCAN+rVV10 passed 2 and missed none, as the members' records say."], "members": [{"member": "Ba", "r²SCAN+rVV10": 58.5, "PBEsol": 49.9, "LDA": 53.8}, {"member": "Ca", "note": "By formal charges, its ions' shifts give a polarisation in µC/cm² of 11.7 in r²SCAN+rVV10, 12.4 in PBEsol and 12.8 in the LDA.", "r²SCAN+rVV10": 73.6, "PBEsol": 67.3, "LDA": 71.2}, {"member": "Sr", "note": "By formal charges, its ions' shifts give a polarisation in µC/cm² of 2.4 in r²SCAN+rVV10, 3.9 in PBEsol and 3.8 in the LDA.", "r²SCAN+rVV10": 63.1, "PBEsol": 61.7, "LDA": 65.3}], "agreement": {"margin": 0.6, "all methods": {"on_each_member's_sign": {"agree": 3, "disagree": 0}, "on_each_pair's_order": {"agree": 3, "disagree": 0}}, "PBEsol against r²SCAN+rVV10": {"on_each_member's_sign": {"agree": 3, "disagree": 0}, "on_each_pair's_order": {"agree": 3, "disagree": 0}, "mean_difference": -5.43, "mean_absolute_difference_as_percent_of_the_mean_size": 8.4, "mean_absolute_difference_in_changes_between_members_as_percent_of_their_mean_size": 47.7}, "LDA against r²SCAN+rVV10": {"on_each_member's_sign": {"agree": 3, "disagree": 0}, "on_each_pair's_order": {"agree": 3, "disagree": 0}, "mean_difference": -1.63, "mean_absolute_difference_as_percent_of_the_mean_size": 4.8, "mean_absolute_difference_in_changes_between_members_as_percent_of_their_mean_size": 45.7}}}, {"quantity": "the permittivity between fields of ±1 MV/cm along the most polarisable axis", "methods_and_checks": ["DFT in VASP at 0 K, in small ordered cells, from structures that the learned potential PET-MAD proposed. Each functional has its own relaxations. For such cells it has no check against measurements."], "members": [{"member": "Ba", "r²SCAN+rVV10": 18.5, "PBEsol": 22.2, "LDA": 20.4}, {"member": "Ca", "r²SCAN+rVV10": 13.4, "PBEsol": 15.1, "LDA": 14.4}, {"member": "Sr", "r²SCAN+rVV10": 17.6, "PBEsol": 17.7, "LDA": 16.6}], "agreement": {"margin": 0.6, "all methods": {"on_each_member's_sign": {"agree": 3, "disagree": 0}, "on_each_pair's_order": {"agree": 3, "disagree": 0}}, "PBEsol against r²SCAN+rVV10": {"on_each_member's_sign": {"agree": 3, "disagree": 0}, "on_each_pair's_order": {"agree": 3, "disagree": 0}, "mean_difference": 1.83, "mean_absolute_difference_as_percent_of_the_mean_size": 11.1, "mean_absolute_difference_in_changes_between_members_as_percent_of_their_mean_size": 70.6}, "LDA against r²SCAN+rVV10": {"on_each_member's_sign": {"agree": 3, "disagree": 0}, "on_each_pair's_order": {"agree": 3, "disagree": 0}, "mean_difference": 0.633, "mean_absolute_difference_as_percent_of_the_mean_size": 7.9, "mean_absolute_difference_in_changes_between_members_as_percent_of_their_mean_size": 56.9}}}, {"quantity": "the gap, in eV", "methods_and_checks": ["DFT in VASP at 0 K, in small ordered cells, from structures that the learned potential PET-MAD proposed. Each functional has its own relaxations, but for the hybrids and any G₀W₀, which are on the r²SCAN+rVV10 structures. Of the checks against measurements that bear on such cells, HSE06 passed 1 and missed none, as the members' records say."], "members": [{"member": "Ba", "r²SCAN+rVV10": 2.66, "PBEsol": 1.96, "LDA": 2.23, "HSE06": 3.64, "dielectric-dependent hybrid": 4.08}, {"member": "Ca", "r²SCAN+rVV10": 3.53, "PBEsol": 2.79, "LDA": 3.03, "HSE06": 4.55, "dielectric-dependent hybrid": 5.23}, {"member": "Sr", "r²SCAN+rVV10": 3.21, "PBEsol": 2.47, "LDA": 2.74, "HSE06": 4.21, "dielectric-dependent hybrid": 4.86}], "agreement": {"margin": 0.02, "all methods": {"on_each_member's_sign": {"agree": 3, "disagree": 0}, "on_each_pair's_order": {"agree": 3, "disagree": 0}}, "PBEsol against r²SCAN+rVV10": {"on_each_member's_sign": {"agree": 3, "disagree": 0}, "on_each_pair's_order": {"agree": 3, "disagree": 0}, "mean_difference": -0.727, "mean_absolute_difference_as_percent_of_the_mean_size": 23.2, "mean_absolute_difference_in_changes_between_members_as_percent_of_their_mean_size": 4.6}, "LDA against r²SCAN+rVV10": {"on_each_member's_sign": {"agree": 3, "disagree": 0}, "on_each_pair's_order": {"agree": 3, "disagree": 0}, "mean_difference": -0.467, "mean_absolute_difference_as_percent_of_the_mean_size": 14.9, "mean_absolute_difference_in_changes_between_members_as_percent_of_their_mean_size": 8.0}, "HSE06 against r²SCAN+rVV10": {"on_each_member's_sign": {"agree": 3, "disagree": 0}, "on_each_pair's_order": {"agree": 3, "disagree": 0}, "mean_difference": 1.0, "mean_absolute_difference_as_percent_of_the_mean_size": 31.9, "mean_absolute_difference_in_changes_between_members_as_percent_of_their_mean_size": 4.6}, "dielectric-dependent hybrid against r²SCAN+rVV10": {"on_each_member's_sign": {"agree": 3, "disagree": 0}, "on_each_pair's_order": {"agree": 3, "disagree": 0}, "mean_difference": 1.59, "mean_absolute_difference_as_percent_of_the_mean_size": 50.7, "mean_absolute_difference_in_changes_between_members_as_percent_of_their_mean_size": 32.2}}}]}